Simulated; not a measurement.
{"formula": "Pb4SnF10", "space_group": "R-3m", "property": "spin–orbit splittings at the band edges", "method": {"name": "r²SCAN with spin–orbit coupling", "program": "dft", "known_error": "In our tests on 11 semiconductors with no atom heavier than tellurium, r²SCAN's split-off energies were typically 5% under the measured ones (in Carrier and Wei, arXiv:cond-mat/0403409), while its gaps are usually too narrow, and its spin splittings have had only one test against measurement (Sakano et al., arXiv:1205.3005)."}, "notes": ["The bands, and so the gap, were made self-consistent with spin–orbit coupling, with no atom moved.", "The crystal has an inversion, which with time reversal keeps every level twofold, so no band's spins are split.", "Coordinates of k are in the reciprocal axes of the conventional cell.", "The remaining notes are on the crystal's structure and ground state.", "Without spin–orbit coupling, the gap in r²SCAN of a halide of Tl or Pb is typically about 10% too narrow.", "With spin–orbit coupling a gap in r²SCAN is usually too narrow, so it needn't be nearer the real one than the gap without."], "values": {"r²SCAN_gap_without_the_coupling_eV": 3.77, "r²SCAN_gap_with_the_coupling_eV": 3.43, "valence_top_at": "near k = (0.33, 0.33, 0)", "conduction_bottom_at": "zone-boundary point k = (0, 0.5, 1)", "valence_spin_splitting_meV": 0, "valence_spin_splitting_coefficient_α_eV_Å": 0, "conduction_spin_splitting_meV": 0, "conduction_spin_splitting_coefficient_α_eV_Å": 0}, "structure": {"cell": {"a": 4.175, "c": 51.071}, "sites": [["Pb", "6c", 0, 0, 0.2002], ["Pb", "6c", 0, 0, 0.3992], ["Sn", "3a", 0, 0, 0], ["F", "6c", 0, 0, 0.0489], ["F", "6c", 0, 0, 0.15], ["F", "6c", 0, 0, 0.2507], ["F", "6c", 0, 0, 0.3491], ["F", "6c", 0, 0, 0.4496]], "relaxed_in": "r²SCAN", "starting_structure": "a calculated one from the Alexandria database"}, "ground_state": {"method": "r²SCAN", "program": "dft", "energy_above_hull_meV_per_atom": 33, "magnetic_order": "none"}, "notes_on_the_results": {"notes": ["Without the coupling, neither edge is a threefold level that lies clear of the other bands, so no split-off energy is given."]}, "run_times": {"this_property": ["r²SCAN+SOC single point with band energies (15 atoms, 49 k-points, with a search for the band edges over many further k-points): 27 s on 16 vCPUs (Intel Xeon)."]}}